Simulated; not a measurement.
{"formula": "CeCuAl", "space_group": "P-62m", "property": "relaxed structure and formation energy", "method": {"name": "r²SCAN", "program": "dft", "known_error": "On alloys and other crystals with few anions or none in our tests, it missed measured formation enthalpies by 0.05 eV per atom and volumes by 1.5% on average."}, "notes": ["A learned potential took the relaxation's first steps, and DFT finished it. No distortion of lower symmetry was looked for, except any that an order of spins or orbitals brings, so the crystal may be unstable against one.", "The hull is built from a list of measured and predicted phases of these elements, in the same method. Most of those were relaxed by a learned potential and then loosely by DFT, which in a few left the potential's cell as it was.", "In our tests the cohesive energies of 22 transition metals missed by 0.4 eV per atom on average, and a compound carries its elements' errors in proportion.", "The states at the Fermi level are averaged over about 0.1 eV.", "A label such as Cu1 counts that element's sites, in the structure's order.", "The formation energy is relative to fcc Ce, fcc Cu and fcc Al.", "r²SCAN leaves the 4f electron of trivalent Ce at the Fermi level, which can make an insulator a metal. A partly filled 4f shell has several states in r²SCAN, and a calculation can end in one that is up to 0.1 eV per atom above the lowest.", "r²SCAN can give a metal moments that are too large, or that the real one lacks, and can choose the wrong order.", "The moment on Ce is the spin alone, without the orbital moment, which opposes the spin and is usually larger."], "caution": "Some of these results are doubtful; see the notes after them.", "structure": {"cell": {"a": 7.035, "c": 4.231}, "sites": [["Ce", "3f", 0.4238, 0, 0], ["Cu", "1a", 0, 0, 0], ["Cu", "2d", "1/3", "2/3", 0.5], ["Al", "3g", 0.7701, 0, 0.5]], "relaxed_in": "r²SCAN", "before_relaxation": {"source": "a calculated one from the Materials Project", "space_group": "P-62m", "cell": {"a": 7.166, "c": 4.11}, "sites": [["Ce", "3f", 0.4247, 0, 0], ["Cu", "1a", 0, 0, 0], ["Cu", "2d", "1/3", "2/3", 0.5], ["Al", "3g", 0.7736, 0, 0.5]]}}, "values": {"formation_energy_eV_per_atom": -0.361, "energy_above_hull_meV_per_atom": 5, "cohesive_energy_eV_per_atom": 4.18, "band_gap_eV": 0.0, "states_at_fermi_level_per_eV_per_atom": 0.96, "unenhanced_sommerfeld_coefficient_mJ_per_K2_per_mol_of_atoms": 2.27, "density_g_per_cm3": 6.34, "volume_Å3_per_atom": 20.15, "magnetic_order": "antiferromagnetic", "kind_of_order_is_decided_in_this_method": true, "net_moment_μB_per_formula_unit": 0.0, "dimensions_of_bonding": 3, "is_polar": false, "nearest_neighbours_Å": {"Cu–Al": 2.66, "Ce–Cu": 2.98}, "neighbours": {"Ce": "5 Cu at 2.98 Å, 6 Al (2 at 3.23 and 4 at 3.34 Å) and 4 Ce at 3.64 Å", "Cu1": "6 Al at 2.66 Å and 3 Ce at 2.98 Å", "Cu2": "3 Al at 2.78 Å and 6 Ce at 2.98 Å", "Al": "4 Cu (2 at 2.66 and 2 at 2.78 Å), 2 Al at 2.80 Å and 6 Ce (2 at 3.23 and 4 at 3.34 Å)"}, "lowest_mixture_of_other_formulas": [{"formula": "CeCu3Al2", "space_group": "Cmmm", "share_of_atoms": 0.667, "formation_energy_eV_per_atom": -0.395, "structure_is_from": "the Materials Project"}, {"formula": "Ce17Al12", "space_group": "I-43m", "share_of_atoms": 0.17, "formation_energy_eV_per_atom": -0.352, "structure_is_by_analogy": true}, {"formula": "Ce3Al", "space_group": "Pm-3m", "share_of_atoms": 0.164, "formation_energy_eV_per_atom": -0.229, "structure_is_from": "the Materials Project"}], "energy_above_that_mixture_meV_per_atom": -1}, "notes_on_the_results": {"notes": ["The crystal lies 5 meV per atom above another structure of this formula, one built by analogy with a form of CeAuAl, in space group Pnma. That structure has a formation energy of −0.367 eV per atom and 19.6 Å³ per atom, and is listed with 12 atoms in its primitive cell. On its own mesh of k-points, that structure's gap is zero in r²SCAN.", "The Ce₃Al in the mixture lies 18 meV per atom below a measured form, which is in space group P6_3/mmc (COD 1540060).", "The relaxed crystal is itself among the listed phases, one from the Materials Project, and the Materials Project or the COD lists a sample in its space group.", "In its magnetic order, a distortion shifts atoms by up to 0.01 Å, which is averaged out in the structure that is given."]}, "run_times": {"relaxation_and_ground_state": ["r²SCAN single point, 5 runs (9 atoms): from 62 s (96 k-points, spin-polarised) to 3.4 min (576 k-points, spin-polarised) on 4 vCPUs (AMD EPYC), summing to 10 min.", "r²SCAN single point, 9 runs (spin-polarised, light settings): from 46 s to 4.2 min (both of those: 18 atoms, 180 k-points) on 16 vCPUs (AMD EPYC), summing to 17 min.", "r²SCAN single point (18 atoms, 288 k-points, spin-polarised): 15 min on 32 vCPUs (AMD EPYC).", "r²SCAN relaxation, 2 runs (spin-polarised): 93 s (9 atoms, 243 k-points, 7 steps) and 22 min (18 atoms, 288 k-points, 6 steps) on 16 vCPUs (AMD EPYC).", "r²SCAN single point with band energies (18 atoms, 288 k-points, bands at 182 k-points, spin-polarised): 20 min on 16 vCPUs (AMD EPYC).", "Together these used 25 vCPU-hours."]}}